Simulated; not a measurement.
{"formula": "PaO(AsO4)", "space_group": "C2/c", "property": "refractive index and optical absorption", "method": {"name": "r²SCAN by independent particles, moved to HSE06's gap, without excitons, local fields, phonons or spin–orbit coupling", "program": "dft", "known_error": "In our tests on 54 crystals with direct gaps over 1.2 eV, it missed the refractive index measured below the gap by 3% on average, while Abbe numbers were about a quarter too high, and absorption near the edge was often only half the measured."}, "notes": ["The onsets share the error of HSE06's gap. In our three tests on gaps that end in an empty f level, HSE06 without spin–orbit coupling lay 0 to 1.1 eV above the measured optical gap.", "Coordinates of k are in the reciprocal axes of the conventional cell.", "The remaining notes are on the crystal's structure and ground state.", "Few compounds of Pa have been made, so a missing competing phase is likelier than usual.", "Where empty 5f levels set the gap, that in r²SCAN can be far narrower than a hybrid functional's, and we haven't tested it against measurement.", "With spin–orbit coupling a gap in r²SCAN is usually too narrow, so it needn't be nearer the real one than the gap without."], "caution": "Some of these results are doubtful; see the notes after them.", "values": {"refractive_index_at_long_wavelengths": 1.79, "electronic_permittivity": 3.19, "refractive_index_at_589_nm": 1.81, "refractive_index_at_589_nm_by_polarisation": {"along b": 1.77, "perpendicular to the bc plane": 1.79, "along c": 1.88}, "birefringence_at_long_wavelengths": 0.105, "birefringence_at_589_nm": 0.113, "abbe_number": 40, "onset_of_direct_absorption_at_1_per_μm_eV": 5.45, "onset_above_band_gap_eV": 0.38, "onset_of_direct_absorption_at_10_per_μm_eV": 5.87, "direct_absorption_at_589_nm_per_μm": 0, "efficiency_of_an_ideal_solar_cell_0.5_μm_thick_by_direct_absorption_percent": 0.0}, "structure": {"cell": {"a": 8.311, "b": 8.014, "c": 8.143, "beta": 120.06}, "sites": [["Pa", "4a", 0, 0, 0], ["As", "4e", 0, 0.3854, 0.25], ["O", "4e", 0, 0.9408, 0.25], ["O", "8f", -0.0097, 0.2632, 0.0759], ["O", "8f", 0.1916, 0.504, 0.34]], "relaxed_in": "r²SCAN", "starting_structure": "a calculated one from the Alexandria database"}, "ground_state": {"method": "r²SCAN", "program": "dft", "energy_above_hull_meV_per_atom": 0, "magnetic_order": "none"}, "notes_on_the_results": {"notes": ["Every transition is moved up by 1.58 eV, which makes the least direct gap 5.10 eV, as in HSE06. The band gap in HSE06 is 5.07 eV, and without phonons nothing is absorbed between the two.", "The transition across r²SCAN's least direct gap, at the zone-boundary point k = (0.5, 0.5, 0), is forbidden or nearly so: its Kane energy 2|p|²/m is under 0.01 eV. No transition at that point up to 3.0 eV higher has a mean Kane energy of 1 eV.", "Direct absorption that is under 1 per μm, but can still matter in a thick piece, begins at the least direct gap of 5.10 eV.", "Some polarisation reaches 1 per μm at 5.38 eV, and at 5.63 eV all of them do, a spread of 0.25 eV. The first polarisation lies at 6° from c and the last nearly perpendicular to the bc plane, 89° apart.", "Up to 12 eV, the mean ε₂, smoothed by 0.1 eV, has peaks of 2.8 at 6.7 eV, 3.6 at 9.1 eV and 3.6 at 10.8 eV.", "Local fields, which are strong in a molecule or a molecular ion, would lower the index most along its bonds, and can halve the birefringence. If p, d or f levels of Pa form a band edge, spin–orbit coupling mixes them, which can brighten a weak or forbidden transition, though not one that parity forbids, and can shrink the spread between polarisations. r²SCAN misplaces the f levels of Pa, so the transitions from or to them are unreliable.", "Spin–orbit coupling, which is left out, narrows the least direct gap by 0.32 eV, and may move the onsets by as much."]}, "run_times": {"this_property": ["HSE06 single point with band energies (14 atoms, 32 k-points, bands at 4 k-points): 91 s on 16 vCPUs (Intel Xeon).", "r²SCAN single point with independent-particle optics (14 atoms, 75 k-points, 130 bands, k·p interpolation between the k-points): 1.7 min on 4 vCPUs (Intel Xeon).", "r²SCAN single point with independent-particle optics (14 atoms, 75 k-points, 1 k-point for the optics, 51 empty bands): 33 s on 4 vCPUs (Intel Xeon).", "Together these used 33 vCPU-minutes."]}}